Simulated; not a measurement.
{"formula": "Ba2Ag3Zn4Al", "space_group": "P-4m2", "property": "Bader charges", "method": {"name": "r²SCAN, with Bader's analysis of the density", "program": "our DFT code", "known_error": "In our tests on over 100 crystals, our DFT code's and VASP's mean charges of an element differed by 0.01 e in the median, and by about 0.3 e at most, in perchlorates, where our DFT code's match a calculation with all the electrons."}, "notes": ["Sites are numbered by element in the order of the structure's list, and are given only where an element's atoms differ by 0.05 e or more.", "A Bader charge is not an oxidation state: in a salt it's usually smaller, and in an alloy it also counts how the atoms share the space.", "Our own script averages the atoms' charges, and gives any maximum of the density on a bond between two like atoms of a non-metal or metalloid to those atoms.", "Electrons between the atoms, as in an electride, count as an atom's unless the density has a maximum there."], "structure": {"cell": {"a": 4.57, "c": 11.056}, "sites": [["Ba", "2g", 0, 0.5, 0.2506], ["Ag", "1a", 0, 0, 0], ["Ag", "2g", 0, 0.5, 0.6266], ["Zn", "1c", 0.5, 0.5, 0.5], ["Zn", "1d", 0, 0, 0.5], ["Zn", "2g", 0, 0.5, 0.877], ["Al", "1b", 0.5, 0.5, 0]], "relaxed_in": "r²SCAN", "starting_structure": "a calculated one from the Alexandria database"}, "values": {"mean_charges_e": {"Ba": 1.25, "Ag": -0.63, "Zn": -0.25, "Al": 0.36}, "charges_of_unlike_sites_e": {"Ag1": -0.52, "Ag2": -0.68, "Zn1": 0.02, "Zn2": 0.0, "Zn3": -0.5}, "mean_basin_volumes_Å3": {"Ba": 27.1, "Ag": 25.3, "Zn": 20.5, "Al": 19.2}}, "ground_state": {"method": "r²SCAN", "program": "our DFT code", "energy_above_hull_meV_per_atom": 75, "magnetic_order": "none"}, "run_times": {"this_property": ["Our DFT code, r²SCAN single point with Bader charges (10 atoms, 384 k-points): 25 s on 4 vCPUs (AMD EPYC)."]}}